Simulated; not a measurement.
{"formula": "C8H10Cl2N6Zn", "space_group": "C2/c", "property": "band gap", "method": {"name": "HSE06, without phonons or spin–orbit coupling, but for the values that name the coupling", "program": "dft", "known_error": ""}, "notes": ["Coordinates of k are in the reciprocal axes of the conventional cell."], "values": {"band_gap_eV": 3.08, "gap_type": "direct", "valence_top_at": "zone-boundary point k = (1, 0, 0)", "conduction_bottom_at": "zone-boundary point k = (1, 0, 0)", "least_direct_gap_eV": 3.08, "band_gap_with_spin_orbit_eV": 3.08}, "structure": {"cell": {"a": 17.045, "b": 6.163, "c": 11.306, "beta": 98.39}, "sites": [["Zn", "4e", 0, 0.045, 0.25], ["C", "8f", 0.0798, 0.4261, 0.3738], ["C", "8f", 0.1453, 0.444, 0.9236], ["C", "8f", 0.1656, 0.1803, 0.3084], ["C", "8f", 0.2285, 0.3085, 0.3563], ["N", "8f", 0.091, 0.2429, 0.3179], ["N", "8f", 0.1347, 0.2619, 0.9841], ["N", "8f", 0.2197, 0.495, 0.4128], ["H", "8f", 0.0196, 0.4755, 0.3805], ["H", "8f", 0.0796, 0.2019, 0.9849], ["H", "8f", 0.1826, 0.1697, 0.0178], ["H", "8f", 0.1728, 0.0299, 0.2625], ["H", "8f", 0.2111, 0.2412, 0.6501], ["Cl", "8f", 0.0562, 0.1589, 0.6211]], "relaxed_in": "r²SCAN+rVV10", "starting_structure": "a measured one from the Crystallography Open Database"}, "ground_state": {"method": "r²SCAN+rVV10", "program": "dft", "energy_above_hull_meV_per_atom": 177, "band_gap_eV": 2.3, "magnetic_order": "none"}, "notes_on_the_results": {"notes": ["Spin–orbit coupling doesn't change the gap in r²SCAN on this structure, and so is taken not to change HSE06's.", "The remaining notes are on the crystal's structure and ground state.", "Its volume ends 6% smaller than in the measured structure from which it began. The calculation leaves out thermal and zero-point expansion."]}, "run_times": {"this_property": ["HSE06 single point with band energies (54 atoms, 24 k-points, bands at 3 k-points): 44 s on 32 vCPUs (Intel Xeon).", "r²SCAN single point, 2 runs (54 atoms): 9 s (16 k-points) and 21 s (72 k-points) on 16 vCPUs (Intel Xeon).", "r²SCAN single point with band energies, 3 runs (54 atoms, 16 k-points): from 14 s (bands at 25 k-points) to 23 s (bands at 10 k-points) on 16 vCPUs (Intel Xeon), summing to 54 s.", "r²SCAN+SOC single point with band energies (54 atoms, 16 k-points, with a search for the band edges over many further k-points): 36 s on 16 vCPUs (Intel Xeon).", "Together these used 55 vCPU-minutes.", "Of these, the runs added for a study of the band edges with spin–orbit coupling (methods run: r²SCAN, r²SCAN+SOC) used 32 vCPU-minutes.", "A calculation may also rest on runs that weren't added for it."]}}